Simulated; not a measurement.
{"formula": "MoRu4Ga3", "space_group": "I4/mmm", "property": "orbital make-up of the electronic states", "method": {"name": "r²SCAN, with Löwdin's projections of the states", "program": "our DFT code", "known_error": "In our tests on 61 crystals, our DFT code and VASP agreed within 0.05 eV on a centre and 1 point on a share nine times in ten, but another choice of orbitals often changes a share by 10 to 60% of itself, and typically moves a centre by 0.1 eV, or by 0.3 for an early metal's d and 0.7 for a metal's p."}, "notes": ["Our DFT code projects the states on free atoms' orbitals, made orthogonal by Löwdin's method, and our own script averages over energy, so counts and shares are approximate.", "A shell's centre is the mean energy of the middle 80% of its filled states, over all its element's atoms, and its marks are the means around their 10% and 90% points. Its count includes its share of the bonds, so a formally empty shell has one too.", "Energies are from the Fermi level, and states are counted down to −12 eV, or −17 for Mo 4d, Ga 4s and Ga 4p. A shell may have gaps between its marks, so its centre is a mean and needn't be a level. Weight in a distant band can pull a mark far out, and the centre too.", "Densities of states are of both spins, and are converged to about 5%, except beside narrow peaks and in dips. Those at the Fermi level are averaged over about 0.1 eV, so beside a steep edge they take in its tail.", "The rest of the states lies in shells that aren't named, such as most elements' outer s, or in no orbital, as between the atoms. Most metals' empty p shells aren't projected on, so their neighbours' counts and shares take in part of that weight."], "structure": {"cell": {"a": 4.278, "c": 12.048}, "sites": [["Mo", "2a", 0, 0, 0], ["Ru", "8g", 0, 0.5, 0.1263], ["Ga", "2b", 0, 0, 0.5], ["Ga", "4e", 0, 0, 0.2507]], "relaxed_in": "r²SCAN", "starting_structure": "a calculated one from the Alexandria database"}, "values": {"filled_shells": {"Mo 4d": {"electrons_per_atom": 4.8, "centre_eV": -3.78, "lower_mark_eV": -5.7, "upper_mark_eV": -1.7}, "Ru 4d": {"electrons_per_atom": 7.4, "centre_eV": -2.54, "lower_mark_eV": -5.2, "upper_mark_eV": -0.7}, "Ga 4s": {"electrons_per_atom": 1.0, "centre_eV": -7.71, "lower_mark_eV": -9.6, "upper_mark_eV": -4.0}, "Ga 4p": {"electrons_per_atom": 2.1, "centre_eV": -4.05, "lower_mark_eV": -7.5, "upper_mark_eV": -1.4}}, "states_at_the_fermi_level_per_eV_per_atom": 0.27, "mean_states_per_eV_per_atom_in_ranges_from_the_fermi_level": {"−1.5 to 0 eV": 0.89, "−0.3 to 0 eV": 0.43, "0 to 0.3 eV": 0.21, "0 to 1.5 eV": 0.7}, "shares_at_the_fermi_level_percent": {"Ru 4d": 70, "Mo 4d": 14, "Ga 4p": 9, "Ga 4s": 1, "the rest": 6}, "states_at_the_fermi_level_per_eV_per_atom_of_its_element": {"Mo 4d": 0.31, "Ru 4d": 0.37, "Ga 4s": 0.006, "Ga 4p": 0.064}}, "ground_state": {"method": "r²SCAN", "program": "our DFT code", "energy_above_hull_meV_per_atom": 0, "magnetic_order": "none"}, "notes_on_the_results": {"notes": ["Within 1.5 eV of the Fermi level the density of states, per eV and atom and averaged over about 0.1 eV, is highest (1.74) at +1.15 eV. Within 1.5 eV of the Fermi level it is lowest (0.19) at +0.25 eV."]}, "run_times": {"this_property": ["Our DFT code, r²SCAN single point with density of states (8 atoms, 9×9×9 k-mesh, 16×16×16 k-mesh for the density of states): 17 s on 16 vCPUs (AMD EPYC)."]}}